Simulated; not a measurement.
{"formula": "Sr3AlAs3", "space_group": "Cmce", "property": "surface energy and band edges", "of": {"face": "(0 0 1)", "termination": "Sr, with 2 Sr at 0.25 Å beneath it as cut"}, "method": {"name": "r²SCAN+rVV10 on a slab, with HSE06 for the band edges that are marked so", "program": "dft", "known_error": "In our tests on ten faces, ionisation energies were on average 0.4 eV off in HSE06 and 0.8 in r²SCAN, and up to 1.1 and 1.7 too low (MgO), and seven faces' affinities 0.3 and 0.4 eV off on average, and up to 0.9 and 1.2; the surface energy is untested."}, "notes": ["The cut breaks 9.6 Sr–As (3.13 to 3.18 Å) bonds per nm², for the two new faces together.", "The slab is bare and stoichiometric. A learned potential (PET-OMat) chose its cut and starting positions, from which r²SCAN+rVV10 relaxed it, with its middle held. A reconstruction may have been missed.", "The remaining notes are on the crystal's structure and ground state.", "The gap in r²SCAN+rVV10 is typically 20 to 30% too narrow, by our tests."], "caution": "The crystal's structure or ground state is in some doubt; see the notes after the results.", "values": {"surface_energy_J_per_m2": 0.56, "ionisation_energy_eV": 3.54, "electron_affinity_eV": 2.27, "ionisation_energy_hse06_eV": 3.68, "electron_affinity_hse06_eV": 2.1, "gap_at_face_eV": 1.27, "tensile_surface_stress_averaged_over_directions_N_per_m": 0.7, "outer_atoms_move_out_from_slab_middle_A": {"Sr": 0.0}}, "structure": {"cell": {"a": 19.129, "b": 6.564, "c": 12.688}, "sites": [["Sr", "8f", 0, 0.174, 0.1512], ["Sr", "16g", 0.1769, 0.1877, 0.8687], ["Al", "8d", 0.4153, 0, 0], ["As", "8f", 0, 0.2096, 0.3976], ["As", "16g", 0.1586, 0.2042, 0.6201]], "relaxed_in": "r²SCAN+rVV10", "starting_structure": "a measured one from the Crystallography Open Database", "slab": {"atoms": 56, "thickness_A": 25.4, "surface_cell": {"a": 6.56, "b": 10.11, "gamma": 71.1}}}, "ground_state": {"method": "r²SCAN+rVV10", "program": "dft", "energy_above_hull_meV_per_atom": 0, "magnetic_order": "none"}, "notes_on_the_results": {"notes": ["The remaining notes are on the crystal's structure and ground state.", "Learned potentials relaxed some other structures of this formula and put them higher, and DFT didn't calculate them, so one may still be lower."]}, "run_times": {"this_property": ["The learned potential PET-OMat, first guess at the structure, which DFT may not use (28 atoms): 9 s on 4 vCPUs (AMD EPYC).", "The learned potential PET-OMat, screening and relaxations of candidate slabs, 4 runs: from 75 s (at most 128 atoms, 1 face) to 7.2 min (at most 128 atoms, 13 faces) on 16 vCPUs (AMD EPYC), summing to 15 min.", "r²SCAN+rVV10 relaxation in a fixed cell (28 atoms, 9 k-points, cell with vacuum, 5 steps): 29 s on 16 vCPUs (AMD EPYC).", "r²SCAN+rVV10 relaxation in a fixed cell (56 atoms, 6 k-points, cell with vacuum, 4 steps): 4 s on one H100 GPU.", "r²SCAN+rVV10 single point, 4 runs: from 34 s (28 atoms, 24 k-points) to 3.6 min (56 atoms, 8 k-points, cell with vacuum) on 4 vCPUs, summing to 7.0 min.", "r²SCAN+rVV10 relaxation in a fixed cell, 3 runs (cell with vacuum): from 47 s (56 atoms, 9 k-points, 5 steps) to 65 s (84 atoms, 3 k-points, 4 steps) on 16 vCPUs (AMD EPYC), summing to 2.9 min.", "r²SCAN+rVV10 relaxation in a fixed cell (56 atoms, 3 k-points, cell with vacuum, 5 steps): 5 s on one H100 GPU.", "r²SCAN+rVV10 single point, 5 runs (cell with vacuum): from 23 s (56 atoms, 2 k-points) to 1.9 min (84 atoms, 8 k-points) on 16 vCPUs (AMD EPYC), summing to 4.9 min.", "r²SCAN+rVV10 single point, 3 runs: from 25 s (28 atoms, 4 k-points, cell with vacuum) to 3.6 min (28 atoms, 32 k-points) on 4 vCPUs (AMD EPYC), summing to 4.5 min.", "r²SCAN+rVV10 single point with band energies, 4 runs: from 14 s (28 atoms, 32 k-points, bands at 1 k-point) to 5.7 min (84 atoms, 8 k-points, bands at 17 k-points, cell with vacuum) on 16 vCPUs (AMD EPYC), summing to 9.6 min.", "r²SCAN+rVV10 single point with band energies (28 atoms, 12 k-points, bands at 1 k-point): 21 s on 4 vCPUs (AMD EPYC).", "HSE06 single point (28 atoms, 12 k-points): 23 s on 32 vCPUs (AMD EPYC).", "HSE06 single point, 3 runs (cell with vacuum): from 36 s (28 atoms, 4 k-points) to 86 s (56 atoms, 2 k-points) on 16 vCPUs (AMD EPYC), summing to 3.2 min.", "Together these used 11 vCPU-hours and 9 s of an H100.", "These runs were for 3 cuts of its faces together."]}}